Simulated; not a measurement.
{"material": "amorphous SiO₂/largely crystalline HfO₂ with an oxide layer of 50% Dy and 50% Nd", "family": "dipole layers between amorphous silica and largely crystalline hafnia", "design": {"dopant": "Dy", "codopant": "Nd", "share": 50}, "added_cations_1e14_per_cm2": {"Dy": 3.63, "Nd": 3.63}, "method": "Learned potentials made this structure. NEP89 quenched the two films, and PET-MAD relaxed them, and then, with every mass set to 25 u, melted the middle of the stack at 5000 K, held it at 3200 K for 4.5 ps, cooled it to 1400 K in 9 ps and then to 100 K, and relaxed it. r²SCAN in our DFT code at 500 eV (PAW, Γ point, dipole correction) then relaxed it for up to 12 steps, towards 0.12 eV/Å. Atoms tagged 0 stayed where the potentials put them, and those tagged 2 moved as one body. The undoped stacks' and crystalline oxides' values were calculated beforehand in our DFT code, with the same PAW files. A threshold shift is the vacuum step of a blank, which is the same stack with a layer of HfO₂, less this stack's. The learned potential is poor for open 4f shells, so it melted Y in place of Dy, and only the DFT relaxation tells the two apart. There Dy is trivalent, with its 4f electrons held in the core, so their levels are left out of the gap. The learned potential is poor for open 4f shells, so it melted La in place of Nd, and only the DFT relaxation tells the two apart. There Nd is trivalent, with its 4f electrons held in the core, so their levels are left out of the gap.", "check_against_measurements": "This method missed its check: for six elements, differences between mean shifts were 0.32 V off, where 0.25 was allowed and predicting no change gives 0.44. That supports a large change's direction, and not its size. The other quantities are unchecked. Measured with Dy alone, in other stacks: about −0.25 V from a 1 nm cap, of which an unknown share reached the interface (Van Elshocht et al., Journal of Vacuum Science and Technology B 27, 209, 2009). No measured shift was compared for Nd.", "limits": "There is no silicon channel, gate metal or fixed charge, and the layer was put at the interface by hand. The potentials have no explicit long-range electrostatics. PET-MAD's energies favour large dipoles more than r²SCAN's do, so it probably exaggerates differences between layers. The slab's free faces can set its gap. The melt's height is fixed by an assumed volume for each oxide, which the added thickness mostly repeats.", "note": "This is one small glass. Its step scatters from glass to glass by 0.6 to 1.2 V, depending on the layer, so only the mean of many is a prediction. A state's shares are as our DFT code divides it among the atoms, and another division would give other shares.", "caution": "Some of these results are doubtful; see the notes after them.", "zero_of_the_shifts": "The blank only adds HfO₂ to HfO₂, which should shift nothing, yet its vacuum step lies 0.26 ± 0.05 V from that of the stack with no layer, for an unknown cause. So the zero of these shifts is unsure by about that much, and those from the blank were mostly more negative than the measured ones.", "threshold_shift_of_all_cells_V": {"mean": -0.592, "standard_error": 0.069, "cells": 128, "mean_from_the_stack_with_no_layer": -0.327}, "r2SCAN": {"vacuum_step_hafnia_less_silica_eV": -1.064, "slab_gap_eV": 3.854, "highest_filled_state_shares": {"O": 0.94, "Si": 0.0, "Hf": 0.04, "Nd": 0.01, "Dy": 0.01}, "lowest_empty_state_shares": {"O": 0.61, "Si": 0.05, "Hf": 0.19, "Nd": 0.05, "Dy": 0.09}, "threshold_shift_V": -0.581, "largest_force_left_eV_per_angstrom": 0.108, "dopants": {"Dy": {"effective_coordination_number": 5.08, "oxygen_bond_angstrom": 2.263, "share_of_its_oxygens_on_Si": 0.32, "share_of_its_oxygens_on_Hf": 0.68}, "Nd": {"effective_coordination_number": 5.24, "oxygen_bond_angstrom": 2.38, "share_of_its_oxygens_on_Si": 0.11, "share_of_its_oxygens_on_Hf": 0.84}}, "Si_O_Si_bridges": 43, "oxygens_on_one_Si": 10, "O_O_bonds": 0}, "structure_from_the_learned_potentials": {"cell_angstrom": [10.5, 10.5, 29.0], "elements": "O Si Si O O Si Si O O Si O O Si O O O O O Si O O O O O O O O O Si O O Si O O O Si Si O O O Si O O O Si O O Si O O Si Si Si O Si O O O O Si O O Si Si Si O Si Si O O O O O O Hf O Hf Hf O O O O Hf Hf O Hf O O O O O O Hf Hf O O Hf Hf O O Hf O O Hf Hf O O O O Hf Hf O O Hf O O Hf O O O O O Hf O O Hf O Hf O Hf O O O O Hf O O O Hf O O O O Hf O O O Nd O O O O Dy O Dy O Nd O Dy O Dy Nd O Nd", "tags": "01110100000101101000111101010101000000001111011110100011100101011101100111221122212122111222121122112212222111121121112212121211122222121122112111111111111111111111", "positions_angstrom": [[0.079, 10.281, 7.488], [10.355, 1.587, 14.405], [6.929, 5.575, 10.718], [1.043, 3.65, 9.662], [1.404, 2.57, 7.284], [6.773, 3.399, 8.883], [5.028, 10.358, 6.852], [2.867, 2.865, 5.174], [10.083, 4.404, 7.507], [9.795, 4.608, 5.896], [2.537, 8.238, 8.256], [7.37, 1.583, 11.45], [1.362, 2.436, 5.662], [9.042, 8.618, 11.695], [5.004, 0.198, 10.894], [9.0, 10.304, 5.329], [8.041, 6.708, 10.286], [5.268, 10.115, 8.431], [1.043, 3.939, 8.084], [8.203, 4.44, 5.545], [8.818, 9.077, 9.037], [5.602, 6.362, 11.324], [9.79, 2.99, 11.51], [0.863, 9.289, 9.862], [4.459, 1.349, 6.548], [0.756, 7.738, 12.564], [0.972, 0.906, 5.272], [4.277, 8.263, 10.14], [0.024, 10.211, 5.85], [1.033, 5.013, 11.959], [4.045, 9.175, 6.319], [5.723, 1.638, 11.035], [6.815, 3.069, 7.328], [0.403, 8.743, 5.329], [2.076, 5.134, 7.689], [9.358, 0.05, 8.54], [3.682, 5.298, 7.911], [0.218, 3.483, 5.135], [10.279, 6.094, 5.446], [7.656, 1.917, 5.209], [4.198, 6.718, 10.63], [9.223, 6.247, 13.268], [7.293, 4.456, 11.769], [4.888, 2.262, 12.252], [0.621, 7.326, 6.069], [3.84, 5.608, 9.509], [1.472, 1.783, 14.728], [5.314, 9.471, 9.903], [6.733, 8.958, 10.42], [2.228, 7.192, 5.858], [9.58, 7.762, 13.02], [4.264, 2.882, 6.02], [7.805, 0.562, 6.074], [8.265, 0.832, 7.619], [8.722, 2.14, 10.649], [5.683, 2.443, 9.634], [6.492, 4.941, 9.254], [6.435, 10.212, 6.07], [4.238, 3.925, 7.277], [1.417, 6.552, 11.587], [4.31, 6.599, 7.157], [1.055, 6.758, 10.029], [3.308, 7.849, 6.867], [0.791, 3.56, 11.254], [1.086, 7.996, 8.931], [9.592, 0.901, 9.949], [7.058, 3.302, 5.757], [8.196, 8.315, 10.331], [3.038, 6.75, 11.801], [5.545, 3.432, 5.14], [0.199, 7.421, 7.654], [8.249, 3.036, 9.421], [1.877, 7.619, 19.991], [7.03, 1.349, 15.283], [4.274, 3.748, 22.339], [0.392, 3.751, 23.813], [6.129, 8.476, 19.764], [8.085, 10.081, 15.227], [5.689, 5.503, 21.856], [3.16, 5.498, 22.051], [2.834, 0.247, 23.861], [9.46, 7.395, 20.191], [6.937, 1.997, 23.439], [8.781, 5.476, 19.354], [8.411, 5.498, 22.051], [6.938, 8.997, 23.439], [9.848, 0.076, 20.266], [5.148, 8.992, 18.126], [5.228, 5.034, 17.464], [8.083, 7.247, 23.863], [5.643, 3.751, 23.811], [5.686, 2.001, 21.854], [0.874, 4.228, 17.706], [1.689, 8.996, 23.441], [1.617, 0.913, 19.172], [10.474, 2.41, 17.675], [1.688, 5.497, 23.442], [4.275, 7.248, 22.34], [0.965, 9.144, 17.842], [9.524, 3.814, 20.303], [1.688, 1.997, 23.439], [0.392, 0.251, 23.812], [1.175, 4.85, 15.89], [9.525, 3.748, 22.339], [9.524, 7.25, 22.339], [0.392, 7.253, 23.815], [0.438, 2.002, 21.856], [2.736, 2.759, 17.444], [7.022, 10.202, 19.985], [3.078, 1.98, 13.387], [5.504, 5.281, 19.333], [3.161, 8.997, 22.051], [9.211, 8.639, 14.306], [6.475, 1.515, 19.852], [8.084, 0.247, 23.862], [9.532, 2.972, 14.448], [0.27, 8.835, 19.713], [4.256, 3.824, 20.194], [2.833, 7.245, 23.864], [3.16, 2.0, 22.05], [0.32, 5.694, 19.017], [8.41, 8.999, 22.051], [3.137, 2.204, 19.355], [2.834, 3.747, 23.865], [8.316, 1.821, 19.09], [9.524, 0.249, 22.338], [7.447, 4.457, 15.319], [5.57, 10.424, 16.759], [4.396, 0.745, 20.156], [4.273, 0.249, 22.338], [5.642, 0.252, 23.812], [0.439, 5.503, 21.857], [8.41, 1.999, 22.049], [5.642, 7.251, 23.814], [1.972, 5.615, 20.106], [0.438, 9.001, 21.855], [3.535, 10.104, 16.23], [3.49, 7.023, 15.644], [6.939, 5.497, 23.441], [5.689, 9.001, 21.856], [4.541, 7.118, 20.136], [5.741, 1.598, 17.946], [8.084, 3.747, 23.864], [10.289, 1.974, 19.682], [2.805, 10.492, 13.005], [5.975, 9.468, 14.897], [9.224, 4.846, 17.43], [7.809, 2.864, 17.08], [9.861, 0.63, 15.67], [1.571, 3.507, 19.787], [7.067, 6.768, 19.302], [1.805, 2.452, 11.888], [3.571, 4.719, 16.141], [10.089, 0.704, 13.076], [1.43, 0.728, 16.904], [7.523, 9.772, 17.006], [3.03, 7.941, 17.773], [7.108, 4.133, 19.348], [9.524, 5.058, 15.042], [2.7, 5.501, 18.245], [0.942, 10.298, 11.732], [6.702, 3.247, 13.689], [4.093, 3.248, 14.547], [3.967, 8.692, 14.236]]}, "structure_after_r2SCAN": {"cell_angstrom": [10.5, 10.5, 29.0], "elements": "O Si Si O O Si Si O O Si O O Si O O O O O Si O O O O O O O O O Si O O Si O O O Si Si O O O Si O O O Si O O Si O O Si Si Si O Si O O O O Si O O Si Si Si O Si Si O O O O O O Hf O Hf Hf O O O O Hf Hf O Hf O O O O O O Hf Hf O O Hf Hf O O Hf O O Hf Hf O O O O Hf Hf O O Hf O O Hf O O O O O Hf O O Hf O Hf O Hf O O O O Hf O O O Hf O O O O Hf O O O Nd O O O O Dy O Dy O Nd O Dy O Dy Nd O Nd", "tags": "01110100000101101000111101010101000000001111011110100011100101011101100111221122212122111222121122112212222111121121112212121211122222121122112111111111111111111111", "positions_angstrom": [[0.079, 10.281, 7.488], [10.369, 1.658, 14.3], [6.971, 5.569, 10.702], [1.057, 3.676, 9.654], [1.404, 2.57, 7.284], [6.806, 3.398, 8.88], [5.028, 10.358, 6.852], [2.867, 2.865, 5.174], [10.083, 4.404, 7.507], [9.795, 4.608, 5.896], [2.537, 8.238, 8.256], [7.39, 1.585, 11.438], [1.362, 2.436, 5.662], [9.092, 8.688, 11.613], [5.047, 0.181, 10.892], [9.0, 10.304, 5.329], [8.077, 6.708, 10.268], [5.268, 10.115, 8.431], [1.043, 3.939, 8.084], [8.203, 4.44, 5.545], [8.791, 9.078, 8.981], [5.638, 6.351, 11.298], [9.81, 3.032, 11.48], [0.83, 9.29, 9.825], [4.459, 1.349, 6.548], [0.801, 7.796, 12.51], [0.972, 0.906, 5.272], [4.298, 8.246, 10.117], [0.024, 10.211, 5.85], [1.044, 5.047, 11.965], [4.045, 9.175, 6.319], [5.755, 1.628, 10.995], [6.815, 3.069, 7.328], [0.403, 8.743, 5.329], [2.076, 5.134, 7.689], [9.358, 0.05, 8.54], [3.682, 5.298, 7.911], [0.218, 3.483, 5.135], [10.279, 6.094, 5.446], [7.656, 1.917, 5.209], [4.23, 6.704, 10.62], [9.216, 6.312, 13.068], [7.321, 4.423, 11.725], [4.896, 2.283, 12.168], [0.621, 7.326, 6.069], [3.855, 5.59, 9.507], [1.488, 1.867, 14.581], [5.333, 9.457, 9.894], [6.745, 8.931, 10.41], [2.228, 7.192, 5.858], [9.621, 7.82, 12.924], [4.264, 2.882, 6.02], [7.805, 0.562, 6.074], [8.265, 0.832, 7.619], [8.748, 2.148, 10.651], [5.714, 2.422, 9.594], [6.532, 4.944, 9.231], [6.435, 10.212, 6.07], [4.238, 3.925, 7.277], [1.448, 6.578, 11.576], [4.31, 6.599, 7.157], [1.086, 6.758, 10.017], [3.308, 7.849, 6.867], [0.807, 3.603, 11.242], [1.086, 7.994, 8.924], [9.608, 0.898, 9.947], [7.058, 3.302, 5.757], [8.215, 8.315, 10.29], [3.072, 6.745, 11.789], [5.545, 3.432, 5.14], [0.199, 7.421, 7.654], [8.279, 3.017, 9.4], [1.989, 7.722, 19.738], [7.103, 1.459, 15.153], [4.4, 3.854, 22.07], [0.518, 3.857, 23.544], [6.246, 8.596, 19.488], [8.154, 10.156, 15.069], [5.815, 5.609, 21.587], [3.286, 5.604, 21.782], [2.96, 0.353, 23.592], [9.575, 7.51, 19.926], [7.063, 2.103, 23.17], [8.892, 5.583, 19.104], [8.537, 5.604, 21.782], [7.064, 9.102, 23.17], [9.963, 0.173, 20.001], [5.204, 9.109, 17.889], [5.345, 5.143, 17.2], [8.209, 7.352, 23.594], [5.769, 3.857, 23.542], [5.812, 2.107, 21.585], [0.974, 4.317, 17.448], [1.815, 9.101, 23.172], [1.735, 1.019, 18.944], [10.572, 2.505, 17.434], [1.814, 5.603, 23.172], [4.401, 7.354, 22.071], [1.11, 9.234, 17.59], [9.637, 3.919, 20.037], [1.814, 2.103, 23.17], [0.518, 0.357, 23.543], [1.248, 4.948, 15.639], [9.651, 3.854, 22.07], [9.65, 7.355, 22.07], [0.518, 7.358, 23.546], [0.564, 2.108, 21.586], [2.815, 2.874, 17.197], [7.113, 10.327, 19.743], [3.118, 2.033, 13.309], [5.612, 5.394, 19.06], [3.287, 9.103, 21.782], [9.277, 8.672, 14.226], [6.588, 1.648, 19.605], [8.21, 0.352, 23.593], [9.552, 3.037, 14.377], [0.394, 8.942, 19.456], [4.388, 3.926, 19.93], [2.959, 7.351, 23.595], [3.286, 2.106, 21.781], [0.423, 5.794, 18.754], [8.536, 9.104, 21.782], [3.25, 2.321, 19.094], [2.96, 3.853, 23.596], [8.421, 1.913, 18.847], [9.65, 0.355, 22.069], [7.463, 4.57, 15.138], [5.653, 10.572, 16.556], [4.504, 0.848, 19.892], [4.399, 0.354, 22.069], [5.768, 0.358, 23.543], [0.565, 5.608, 21.588], [8.536, 2.105, 21.78], [5.768, 7.357, 23.546], [2.066, 5.723, 19.851], [0.564, 9.107, 21.586], [3.623, 10.257, 15.996], [3.556, 7.148, 15.473], [7.065, 5.603, 23.172], [5.815, 9.107, 21.587], [4.661, 7.228, 19.858], [5.835, 1.766, 17.711], [8.21, 3.853, 23.594], [10.377, 2.074, 19.427], [2.814, 10.545, 12.907], [6.059, 9.624, 14.696], [9.315, 4.922, 17.186], [7.892, 3.008, 16.881], [9.928, 0.674, 15.551], [1.698, 3.629, 19.531], [7.18, 6.878, 19.028], [1.842, 2.506, 11.842], [3.649, 4.9, 15.919], [10.056, 0.77, 12.979], [1.521, 0.811, 16.711], [7.577, 9.841, 16.835], [3.141, 8.042, 17.588], [7.218, 4.236, 19.07], [9.536, 5.142, 14.854], [2.81, 5.636, 17.988], [0.946, 10.344, 11.675], [6.635, 3.265, 13.622], [4.199, 3.318, 14.408], [4.033, 8.863, 14.123]]}, "notes_on_the_results": {"known_limit": "Where our DFT code holds a lanthanide's 4f shell in the core, it uses pslibrary's PAW files with an added f projector. That projector was set by agreement with VASP, so a repeat in VASP isn't wholly independent. "}, "run_times": ["melt and quench of 2 cells with the learned potential PET-MAD, 64 runs (164 atoms): 3,372 to 6,911 s each on 4 vCPUs (AMD EPYC).", "r²SCAN relaxation in our DFT code, 128 runs (164 atoms): 130 to 1,704 s each on 16 vCPUs (AMD EPYC, Intel Xeon).", "HSE06 single point in our DFT code, 4 runs (164 atoms): 450 to 790 s each on 16 vCPUs (AMD EPYC)."]}